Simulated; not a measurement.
{"material": "amorphous Ge₃₁Sb₂₃Se₂₅Te₂₁", "family": "selector and phase-change alloys", "design": {"base": "Sb", "second": "Se", "second_percent": 25, "third": "Ge", "third_percent": 31, "fourth": "Te", "fourth_percent": 21}, "nominal_atomic_percent": {"Ge": 31.0, "Sb": 23.0, "Se": 25.0, "Te": 21.0}, "method": "A learned potential (a NEP) cooled 6 melts of about 100 atoms (starting temperature 1200 K) at 0.7 K/ps, under 0.3 GPa, and another, PET-MAD, annealed them. r²SCAN+rVV10 then relaxed each glass's atoms and volume at 0 K. The melts were cooled under a load, which was chosen to bring six trial glasses near their measured densities. So fast a quench leaves more disorder than a real glass has, and the composition may really crystallise or unmix. The cells were relaxed in r²SCAN+rVV10 at one k-point, without spin, first by VASP and then more tightly by our DFT code, which moved a cell's atoms by up to 0.26 Å. The density, the neighbours, the spectrum and HSE06's levels are our DFT code's, of the cells as it left them. The moduli, the formation energy and any dielectric constant are VASP's, of the cells as VASP had left them. A cell counts as relaxed if no force is over 0.15 eV/Å. A learned potential proposes how the ions follow a strain or a field, and directions in which it slides are pinned. That can leave one cell's modulus a fifth too high. The moduli are Voigt's averages, an upper bound. Neighbours are counted within 0.4 Å of the sum of their covalent radii but not across four-membered rings, and their means are over the atoms. The mean bond length averages each kind of bond's median. The formation energy is from the elements' crystals and molecules, whose runs had their own cutoff and k-meshes, with no correction. The electrons' responses are plain r²SCAN's. The spectrum is our DFT code's, of independent electrons on a 2×2×2 mesh, with the empty bands raised by HSE06's shift. Tauc's line is fitted where α is 100,000 to 400,000 per cm. The index is at 1550 nm, from that spectrum alone. The index leaves out the defects' absorption, below the Tauc gap or under 0.25 eV in r²SCAN. A nearly gapless cell's index can be a fifth from the others'. In plain r²SCAN the mean gap of the cells is 0.51 eV at Γ, but 0.33 eV on the spectrum's mesh, so a gap at Γ can overstate a cell's band gap.", "check_against_measurements": {"summary": "Against measurements on chalcogenide films and glasses, this method's mean error, and its root-mean-square error in a change, were: density 3% low and 4% (32 cases, and 1 with no value); Young's modulus 14% low and 20% (32 cases); index 7% high and 11% (18 cases); dielectric constant κ 4% high and 24% (8 cases, and 2 with no value); Tauc gap 22% low and 29% (27 cases). Over amorphous materials of all sorts, they were 1% high and 2% for 50 bond lengths, and 1% high and 13% for 53 coordination numbers. Between like materials the Tauc gap did no better than predicting no change. There were too few cases to judge dielectric constant κ. No formation energy or thermal conductivity was compared. The check didn't have our DFT code's relaxation, spectra and levels, so the errors with those are untested.", "properties": {"density": {"bar": "met", "least_change_taken_as_resolved": "10%"}, "Young's modulus": {"bar": "missed, with an error in a change of 20%, against a bar of 13% and 44% for predicting no change", "least_change_taken_as_resolved": "22%"}, "refractive index": {"bar": "missed, with an error in a change of 11%, against a bar of 3.5% and 22% for predicting no change", "least_change_taken_as_resolved": "13%"}, "mean bond length": {"bar": "missed, with an error in a change of 2.7% among films, against a bar of 2% and 22% for predicting no change", "least_change_taken_as_resolved": "4%"}, "mean coordination number": {"bar": "missed, with an error in a change of 13% (15% among films), against a bar of 10% and 69% for predicting no change", "least_change_taken_as_resolved": "17%"}}, "failed": {"Tauc gap, between like materials": "an error in a change of 29%, against a bar of 9% and 24% for predicting no change"}}, "density_g_per_cm3": {"mean": 5.405, "standard_error": 0.029, "cells": 6}, "youngs_modulus_gpa": null, "refractive_index": {"mean": 4.675, "standard_error": 0.077, "cells": 6}, "tauc_gap_ev": {"mean": 0.491, "standard_error": 0.057, "cells": 6}, "mean_coordination": {"mean": 2.95, "standard_error": 0.006, "cells": 6}, "mean_bond_length_angstrom": {"mean": 2.652, "standard_error": 0.001, "cells": 6}, "formation_energy_ev_per_atom": {"mean": -0.026, "standard_error": 0.002, "cells": 6}, "reuss_lower_bound_on_youngs_modulus_gpa": null, "neighbours": {"Ge": {"Ge": {"number": 0.796, "median_distance_angstrom": 2.53}, "Sb": {"number": 0.505, "median_distance_angstrom": 2.712}, "Se": {"number": 1.371, "median_distance_angstrom": 2.45}, "Te": {"number": 0.968, "median_distance_angstrom": 2.684}}, "Sb": {"Ge": {"number": 0.681, "median_distance_angstrom": 2.712}, "Sb": {"number": 1.072, "median_distance_angstrom": 2.919}, "Se": {"number": 0.63, "median_distance_angstrom": 2.679}, "Te": {"number": 0.877, "median_distance_angstrom": 2.879}}, "Se": {"Ge": {"number": 1.7, "median_distance_angstrom": 2.45}, "Sb": {"number": 0.58, "median_distance_angstrom": 2.679}}, "Te": {"Ge": {"number": 1.429, "median_distance_angstrom": 2.684}, "Sb": {"number": 0.96, "median_distance_angstrom": 2.879}}}, "spectrum": {"note": "Near and below the gap it includes the defect states that so fast a quench leaves. There one cell's transition can dominate, and so coarse a mesh can exaggerate it. Points that those lowest transitions dominate are left out.", "photon_energy_ev": [1.0, 1.5, 2.0, 2.5, 3.0, 3.5], "epsilon_2": [7.858, 11.584, 14.139, 15.663, 15.846, 15.261]}, "each_cells_hse06_gap_between_levels_at_gamma_ev": [0.704, 0.699, 0.737, 0.753, 0.673, 0.783], "hse06_shift_of_the_spectrum_ev": 0.266, "each_cells_refractive_index": [4.733, 4.657, 4.83, 4.576, 4.893, 4.376], "notes_on_the_results": {"why_null": "Values of youngs_modulus_gpa and reuss_lower_bound_on_youngs_modulus_gpa that aren't known to be sound are left out.", "remarks": ["Cell 1 gave no response to a field. As VASP had left it, its electrons didn't converge along every axis, and its response is left out.", "Cell 2 gave no response to a field. As VASP had left it, its ε∞ was very uneven or far too large, as a level in the gap can make it, and is left out.", "Cell 3 gave no response to a field. As VASP had left it, its ε∞ was very uneven or far too large, as a level in the gap can make it, and is left out.", "HSE06's highest filled and lowest empty levels at Γ may be a defect's.", "HSE06's shift is how much further apart it puts the six levels on each side of the gap, on average, than r²SCAN does.", "Tauc's line is fitted to the cells' mean r²SCAN spectrum of independent electrons, raised by HSE06's shift, where α is 100,000 to 400,000 cm⁻¹.", "The cells that have a spectrum have a mean density of 5.405 g/cm³.", "These cells' mean spectrum absorbs at the index's wavelength (α is about 50,000 cm⁻¹), so that figure is the real part."]}, "run_times": ["melt and quench on a learned NEP in LAMMPS, and an anneal on PET-MAD-S 1.6, 6 runs (96 to 104 atoms): 695 to 1,198 s each on 4 vCPUs (AMD EPYC, Intel Xeon).", "r²SCAN+rVV10 relaxation in our DFT code, 6 runs (96 to 104 atoms): 93 to 263 s each on 8 vCPUs (AMD EPYC, Intel Xeon).", "r²SCAN optical spectrum and HSE06 levels in our DFT code, 6 runs (96 to 104 atoms): 110 to 279 s each on 16 vCPUs (AMD EPYC, Intel Xeon)."]}